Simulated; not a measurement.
{"formula": "CsRbBr2", "space_group": "P4/mmm", "property": "electric field gradients and quadrupole couplings", "method": {"name": "r²SCAN+rVV10", "program": "dft", "known_error": "In our tests on 74 crystals, 83 quadrupole couplings of various elements lay typically 10% from the measured ones, and within 25% four times in five, though small ones can be far off."}, "notes": ["The gradients are for atoms at rest. Vzz is the tensor's principal value of largest size. A coupling is the size of eQVzz/h, for the isotope's tabulated quadrupole moment Q (Stone, IAEA, INDC(NDS)-0833, 2021).", "The remaining notes are on the crystal's structure and ground state.", "The gap of a halide in r²SCAN+rVV10 is typically 25 to 35% too narrow, by our tests."], "values": {"sites": {"Cs": {"Vzz_1e21_V_per_m2": -1.7, "asymmetry": 0.0, "isotope": "133Cs", "quadrupole_coupling_size_MHz": 0.141, "highest_NQR_line_MHz": 0.03}, "Rb": {"Vzz_1e21_V_per_m2": 0.68, "asymmetry": 0.0, "isotope": "87Rb", "quadrupole_coupling_size_MHz": 2.18, "highest_NQR_line_MHz": 1.09}, "Br": {"Vzz_1e21_V_per_m2": 0.0}}}, "structure": {"cell": {"a": 4.164, "c": 8.363}, "sites": [["Cs", "1a", 0, 0, 0], ["Rb", "1b", 0, 0, 0.5], ["Br", "2h", 0.5, 0.5, 0.261]], "relaxed_in": "r²SCAN+rVV10", "starting_structure": "a calculated one from the Alexandria database"}, "ground_state": {"method": "r²SCAN+rVV10", "program": "dft", "energy_above_hull_meV_per_atom": 4, "magnetic_order": "none"}, "notes_on_the_results": {"notes": ["At Br, Vzz is under 0.005 in size, and is counted as zero."]}, "run_times": {"this_property": ["r²SCAN+rVV10 single point with electric field gradients (4 atoms, 294 k-points): 6 s on 4 vCPUs (Intel Xeon)."]}}